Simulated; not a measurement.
{"material": "amorphous Ta₄₄Si₃₁Hf₂₅ oxide", "family": "amorphous high-κ oxides", "design": {"base": "Ta", "second": "Si", "second_percent": 31, "third": "Hf", "third_percent": 25, "fourth": null, "fourth_percent": 0, "nitrogen": 0}, "nominal_atomic_percent": {"Hf": 7.76, "O": 68.94, "Si": 9.63, "Ta": 13.66}, "method": "One cell of this glass, which learned potentials quenched from the melt and DFT then relaxed. One cell's values scatter about the glass's. Springs kept the hot anions from pairing. So fast a quench leaves more disorder than a real glass has, and the composition may really crystallise or unmix. VASP then calculated the cells in r²SCAN+rVV10 at one k-point, without spin. A cell counts as relaxed if no force is over 0.15 eV/Å. A learned potential proposes how the ions follow a strain or a field, and directions in which it slides are pinned. That can leave one cell's modulus a fifth too high. The moduli are Voigt's averages, an upper bound. Neighbours are counted within 1.32 times the cation's usual distance to its three nearest anions, and their means are over the cations. The mean bond length averages each kind of bond's median. The formation energy is from the elements' crystals and molecules, whose runs had their own cutoff and k-meshes, with no correction. The electrons' responses are plain r²SCAN's. The spectrum is of independent electrons on a finer mesh, with the empty bands raised by HSE06's shift. Tauc's line is fitted where α is 30,000 to 200,000 per cm, and no gap is given where it ends well below the cells' lowest transitions. The index is at 633 nm, from ε∞ in a finite field, with that spectrum's dispersion.", "check_against_measurements": {"summary": "Against measurements on dense films and bulk glasses of oxides and oxynitrides, this method's mean error, and its root-mean-square error in a change, were: density 1% low and 5% (45 cases); Young's modulus 18% low and 21% (29 cases); index 1% high and 3% (34 cases); dielectric constant κ 3% low and 37% (76 cases); Tauc gap 13% low and 23% (31 cases, and 1 with no value). Over amorphous materials of all sorts, they were 1% high and 2% for 50 bond lengths, and 1% high and 13% for 53 coordination numbers. No formation energy or thermal conductivity was compared.", "properties": {"density": {"bar": "met", "least_change_taken_as_resolved": "12%"}, "Young's modulus": {"bar": "missed, with an error in a change of 21% (23% among films), against a bar of 11% and 64% for predicting no change", "least_change_taken_as_resolved": "26%"}, "refractive index": {"bar": "missed, with an error in a change of 4.1% among films, against a bar of 3.5% and 19% for predicting no change", "least_change_taken_as_resolved": "7%"}, "dielectric constant κ": {"bar": "missed, with an error in a change of 37% (45% among films), against a bar of 15% and 90% for predicting no change", "least_change_taken_as_resolved": "57%"}, "Tauc gap": {"bar": "missed, with an error in a change of 23%, against a bar of 9% and 39% for predicting no change", "least_change_taken_as_resolved": "26%"}, "mean bond length": {"bar": "missed, with an error in a change of 2.7% among films, against a bar of 2% and 22% for predicting no change", "least_change_taken_as_resolved": "4%"}, "mean coordination number": {"bar": "missed, with an error in a change of 13% (15% among films), against a bar of 10% and 69% for predicting no change", "least_change_taken_as_resolved": "17%"}}}, "atoms_in_the_cell": {"Hf": 8, "O": 71, "Si": 10, "Ta": 14}, "density_g_per_cm3": 6.38, "youngs_modulus_gpa": 96.258, "mean_coordination": 5.25, "mean_bond_length_angstrom": 1.916, "formation_energy_ev_per_atom": -3.13, "static_dielectric_constant": 13.23, "refractive_index": 1.92, "tauc_gap_ev": 4.905, "bulk_modulus_gpa": 69.851, "shear_modulus_gpa": 37.887, "electronic_dielectric_constant": 3.567, "hse06_gap_between_levels_at_gamma_ev": 4.576, "failures": [], "structure_from_the_learned_potential": {"cubic_cell_side_angstrom": 11.249, "positions_angstrom": {"Hf": [[4.503, 4.584, 5.094], [9.229, 7.658, 1.379], [0.706, 3.511, 8.968], [0.94, 6.02, 10.992], [6.869, 5.83, 3.167], [4.867, 2.752, 8.764], [3.259, 5.5, 8.052], [8.215, 2.029, 4.23]], "O": [[0.871, 10.896, 3.523], [2.7, 4.775, 6.146], [0.796, 3.961, 11.151], [4.552, 8.237, 0.187], [7.428, 0.062, 1.552], [1.44, 5.508, 9.115], [7.693, 7.676, 3.154], [1.492, 7.207, 4.449], [5.339, 4.005, 3.207], [9.688, 3.475, 1.101], [2.49, 6.098, 0.968], [9.827, 0.735, 0.608], [8.832, 1.986, 9.954], [10.682, 5.476, 4.503], [9.425, 9.597, 2.32], [2.88, 3.354, 8.391], [0.382, 1.794, 9.957], [8.773, 4.977, 6.259], [6.883, 5.957, 8.041], [2.999, 11.058, 1.854], [10.195, 5.975, 0.187], [7.611, 0.984, 5.893], [0.736, 1.551, 1.834], [3.892, 2.663, 5.468], [8.038, 4.458, 10.568], [4.958, 4.472, 7.327], [10.836, 8.647, 8.621], [9.951, 8.599, 11.066], [0.514, 3.565, 6.997], [8.23, 5.751, 1.566], [5.054, 1.775, 1.52], [4.315, 5.665, 9.845], [0.3, 10.288, 6.751], [1.469, 7.94, 10.63], [3.838, 8.464, 5.152], [6.272, 5.69, 5.204], [5.451, 9.696, 2.771], [1.846, 1.164, 7.279], [1.268, 10.567, 9.189], [3.695, 7.355, 7.554], [5.606, 6.312, 1.714], [3.053, 2.691, 2.732], [7.539, 10.478, 10.065], [3.067, 8.299, 2.662], [5.769, 10.587, 6.079], [5.037, 10.741, 0.162], [8.823, 7.577, 7.418], [7.315, 8.69, 0.877], [8.262, 4.287, 3.771], [6.303, 8.264, 6.945], [4.334, 4.134, 0.809], [6.389, 1.675, 10.607], [7.265, 3.353, 8.335], [6.367, 3.133, 5.653], [7.131, 7.911, 9.504], [5.114, 1.463, 7.454], [3.724, 0.44, 4.474], [10.001, 4.001, 8.955], [1.381, 2.078, 4.675], [10.492, 8.028, 5.314], [3.942, 1.726, 10.241], [0.464, 10.269, 0.774], [8.588, 10.106, 6.921], [10.728, 7.295, 2.667], [9.79, 2.896, 5.116], [5.05, 9.472, 8.876], [7.719, 10.048, 4.433], [6.259, 1.389, 3.835], [2.969, 10.096, 7.209], [9.467, 0.899, 3.236], [3.824, 6.105, 3.988]], "Si": [[4.464, 3.166, 2.106], [4.98, 1.138, 0.05], [9.512, 4.452, 4.896], [7.324, 7.492, 7.933], [7.434, 10.614, 5.915], [1.575, 10.837, 7.612], [9.043, 4.836, 0.523], [11.154, 7.024, 4.202], [3.041, 7.493, 4.11], [8.544, 3.466, 9.365]], "Ta": [[10.114, 8.95, 6.94], [11.091, 2.311, 0.406], [2.336, 0.986, 3.362], [7.015, 4.598, 6.767], [4.264, 5.994, 0.445], [2.014, 2.773, 6.274], [7.993, 0.665, 11.081], [4.455, 8.949, 6.912], [0.316, 9.327, 10.34], [6.052, 9.161, 10.359], [4.019, 9.534, 1.641], [10.725, 11.038, 2.275], [7.382, 9.639, 2.606], [5.339, 1.288, 5.445]]}}, "structure_relaxed_by_dft": {"cubic_cell_side_angstrom": 11.186, "positions_angstrom": {"Hf": [[4.489, 4.551, 5.071], [9.158, 7.631, 1.347], [0.699, 3.511, 8.922], [0.927, 6.001, 10.956], [6.809, 5.793, 3.161], [4.856, 2.769, 8.743], [3.222, 5.488, 8.003], [8.134, 2.023, 4.236]], "O": [[0.867, 10.818, 3.538], [2.686, 4.788, 6.084], [0.751, 3.95, 11.098], [4.524, 8.174, 0.149], [7.348, 0.067, 1.538], [1.43, 5.511, 9.083], [7.622, 7.654, 3.142], [1.518, 7.123, 4.401], [5.373, 3.982, 3.177], [9.601, 3.447, 1.119], [2.499, 6.031, 0.966], [9.758, 0.694, 0.615], [8.822, 2.012, 9.957], [10.663, 5.402, 4.445], [9.348, 9.533, 2.311], [2.838, 3.361, 8.327], [0.369, 1.783, 9.886], [8.755, 4.963, 6.234], [6.861, 5.88, 8.036], [2.984, 11.063, 1.826], [10.105, 5.955, 0.172], [7.549, 0.971, 5.91], [0.725, 1.546, 1.848], [3.856, 2.652, 5.439], [7.942, 4.446, 10.531], [4.932, 4.441, 7.268], [10.895, 8.515, 8.542], [9.874, 8.578, 10.957], [0.486, 3.631, 6.952], [8.179, 5.722, 1.601], [5.076, 1.762, 1.497], [4.345, 5.568, 9.742], [0.291, 10.247, 6.695], [1.498, 7.918, 10.63], [3.838, 8.42, 5.105], [6.253, 5.659, 5.199], [5.375, 9.643, 2.732], [1.802, 1.199, 7.236], [1.262, 10.539, 9.141], [3.67, 7.336, 7.533], [5.604, 6.274, 1.662], [3.07, 2.689, 2.729], [7.52, 10.419, 9.981], [3.027, 8.264, 2.617], [5.729, 10.503, 6.086], [4.991, 10.681, 0.129], [8.806, 7.501, 7.398], [7.257, 8.649, 0.865], [8.218, 4.246, 3.769], [6.291, 8.181, 6.897], [4.346, 4.095, 0.772], [6.317, 1.674, 10.471], [7.219, 3.298, 8.289], [6.334, 3.098, 5.603], [7.113, 7.834, 9.473], [5.08, 1.465, 7.437], [3.671, 0.415, 4.491], [9.926, 4.027, 8.91], [1.336, 2.119, 4.626], [10.446, 7.948, 5.26], [3.855, 1.749, 10.193], [0.474, 10.206, 0.789], [8.572, 10.034, 6.93], [10.677, 7.249, 2.622], [9.729, 2.844, 5.133], [5.056, 9.434, 8.8], [7.668, 9.981, 4.45], [6.203, 1.333, 3.82], [2.96, 10.076, 7.157], [9.388, 0.896, 3.226], [3.881, 6.08, 3.919]], "Si": [[4.477, 3.148, 2.084], [4.921, 1.14, 0.025], [9.486, 4.402, 4.881], [7.302, 7.414, 7.9], [7.402, 10.535, 5.944], [1.56, 10.806, 7.559], [8.97, 4.814, 0.538], [11.12, 6.952, 4.149], [3.057, 7.45, 4.056], [8.484, 3.466, 9.328]], "Ta": [[10.099, 8.858, 6.897], [10.999, 2.282, 0.403], [2.301, 0.99, 3.353], [6.993, 4.559, 6.725], [4.267, 5.958, 0.401], [1.976, 2.81, 6.229], [7.923, 0.668, 11.023], [4.444, 8.92, 6.872], [0.33, 9.281, 10.282], [6.043, 9.102, 10.304], [3.951, 9.503, 1.577], [10.652, 10.964, 2.287], [7.304, 9.585, 2.629], [5.278, 1.255, 5.439]]}}, "run_times": ["melt and quench on the learned potential PET-MAD-S 1.6 (with VASP's single points, to correct its pressure), 6 runs (100 to 103 atoms): 5,819 to 7,727 s each on 4 vCPUs (AMD EPYC).", "r²SCAN+rVV10 relaxation in VASP, 6 runs (100 to 103 atoms): 383 to 1,268 s each on 16 vCPUs (AMD EPYC, Intel Xeon).", "r²SCAN response to a field in VASP, 4 runs (100 to 103 atoms): 1,193 to 2,614 s each on 16 vCPUs (AMD EPYC, Intel Xeon).", "r²SCAN+rVV10 force constants in VASP, 4 runs (100 to 103 atoms): 547 to 657 s each on 16 vCPUs (AMD EPYC, Intel Xeon).", "r²SCAN+rVV10 elastic constants in VASP, 6 runs (100 to 103 atoms): 867 to 1,667 s each on 16 vCPUs (AMD EPYC).", "HSE06 levels in VASP, 4 runs (100 to 103 atoms): 187 to 745 s each on 16 vCPUs (AMD EPYC).", "r²SCAN optical spectrum in VASP, 4 runs (100 to 103 atoms): 476 to 848 s each on 16 vCPUs (AMD EPYC, Intel Xeon).", "r²SCAN response to a field in VASP (again, by damped steps, as the Born charges had missed their sum rule) (103 atoms): 3,366 s on 16 vCPUs (AMD EPYC)."]}